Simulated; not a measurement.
{"formula": "PtAu2F8", "space_group": "P-1", "property": "band gap", "method": {"name": "HSE06, without phonons or spin–orbit coupling, but for the values that name the coupling", "program": "dft", "known_error": "We have no test on such crystals, and in our tests on nine compounds of Pd, Pt or Ir without moments, none an oxide, fluoride or chloride, HSE06 missed the measured gap by 0.3 eV on average, either way."}, "notes": ["HSE06's band edges were sought on its k-mesh, at points where the ground state's bands lie at or near their edges, and where its own levels pointed to a narrower gap. So a place that symmetry doesn't fix is usually taken from those bands, and is only rough.", "The change that spin–orbit coupling makes to the gap is from HSE06 made self-consistent with it.", "Coordinates of k are in the reciprocal axes of the conventional cell."], "values": {"band_gap_eV": 1.36, "gap_type": "indirect", "valence_top_at": "near k = (0.4, 0, 0.15)", "conduction_bottom_at": "zone-boundary point k = (0, 0, 0.5)", "least_direct_gap_eV": 1.42, "least_direct_gap_at": "Γ", "band_gap_with_spin_orbit_eV": 1.41, "least_direct_gap_with_spin_orbit_eV": 1.45}, "structure": {"cell": {"a": 5.386, "b": 5.648, "c": 6.161, "alpha": 82.35, "beta": 76.6, "gamma": 56.22}, "sites": [["Pt", "1a", 0, 0, 0], ["Au", "2i", 0.2531, 0.5163, 0.5904], ["F", "2i", 0.1634, 0.93, 0.2663], ["F", "2i", 0.2153, 0.4015, 0.32], ["F", "2i", 0.2862, 0.614, 0.8807], ["F", "2i", 0.2661, 0.1193, 0.8391]], "relaxed_in": "r²SCAN+rVV10", "starting_structure": "a calculated one from the Alexandria database"}, "ground_state": {"method": "r²SCAN+rVV10", "program": "dft", "energy_above_hull_meV_per_atom": 46, "band_gap_eV": 0.22, "band_gap_with_spin_orbit_eV": 0.25, "magnetic_order": "none"}, "notes_on_the_results": {"notes": ["The coupling changes the ground state's gap, and its direct gaps on average, by so little that the bands are taken not to be inverted by it."]}, "run_times": {"this_property": ["HSE06 single point with band energies, 2 runs (11 atoms, bands at 6 k-points): 21 s (60 k-points) and 33 s (100 k-points) on 16 vCPUs (AMD EPYC).", "HSE06+SOC single point with band energies (11 atoms, 60 k-points, bands at 4 k-points): 4.6 min on 16 vCPUs (AMD EPYC).", "Together these used 89 vCPU-minutes."]}}